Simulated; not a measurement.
{"formula": "K2MnZr2Te6", "space_group": "C2/m", "property": "band gap", "method": {"name": "HSE06, without phonons or spin–orbit coupling, but for the values that name the coupling", "program": "dft", "known_error": "In our tests on eight chalcogenides of divalent manganese, HSE06 missed the measured gap by 0.3 eV on average, and was about 1 eV too narrow in the one oxide."}, "notes": ["Whether the gap is direct is judged in the zone of the magnetic cell, which is twice as large as the crystal's primitive cell and folds its bands.", "That is with the moments along c, and is only an estimate, since a magnet's band edges may be other states in the two methods.", "The remaining notes are on the crystal's structure and ground state.", "r²SCAN+rVV10 can choose the wrong magnetic order, or give one to a crystal that really has none."], "caution": "The crystal's structure or ground state is in some doubt; see the notes after the results.", "structure": {"cell": {"a": 7.206, "b": 12.488, "c": 8.61, "beta": 106.3}, "sites": [["K", "4g", 0, 0.1664, 0], ["Mn", "2c", 0, 0, 0.5], ["Zr", "4h", 0, 0.332, 0.5], ["Te", "4i", 0.2706, 0, 0.2998], ["Te", "8j", 0.2351, 0.165, 0.7005]], "relaxed_in": "r²SCAN+rVV10", "starting_structure": "a calculated one from the Alexandria database"}, "values": {"band_gap_eV": 0.93, "gap_type": "direct", "least_direct_gap_eV": 0.93, "band_gap_with_spin_orbit_eV": 0.63}, "ground_state": {"method": "r²SCAN+rVV10", "program": "dft", "energy_above_hull_meV_per_atom": 26, "band_gap_eV": 0.62, "band_gap_with_spin_orbit_eV": 0.32, "magnetic_order": "antiferromagnetic"}, "notes_on_the_results": {"notes": ["The gap with spin–orbit coupling is HSE06's, less the 0.30 eV that the coupling takes from the gap in r²SCAN+rVV10 on this structure.", "The remaining notes are on the crystal's structure and ground state.", "The ground state's band edges weren't searched for again with spin–orbit coupling, so its gap with that may be too wide."]}, "run_times": {"this_property": ["HSE06 single point with band energies, 2 runs (22 atoms, 12 k-points, bands at 8 k-points, spin-polarised): 2.3 to 2.5 min each on 32 vCPUs (Intel Xeon).", "PBEsol+U single point, 2 runs (22 atoms, 4 k-points, spin-polarised): 19 to 20 s each on 4 vCPUs (Intel Xeon).", "PBEsol+U search for the lowest filling of the orbitals (22 atoms, 4 k-points, spin-polarised, light settings): 36 s on 4 vCPUs (Intel Xeon).", "Together these used 2.6 vCPU-hours."]}}